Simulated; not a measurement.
{"formula": "MoSeS", "space_group": "P6_3mc", "property": "point defect", "of": {"defect": "Se on Mo's site"}, "method": {"name": "DD-RSH-CAM supercell at one k-point, with the atoms held where r²SCAN+rVV10 left them after a search in PBEsol, and corrected for its size", "program": "VASP 6.6.1, with our DFT code for the band gap and the permittivities, and pydefect 0.10.1 for the correction", "known_error": "This sort of defect wasn't checked systematically, but donors' levels deeper than 0.1 eV were 0.4 eV from measured ones on average, and anion vacancies' 0.2 eV."}, "notes": ["Charges from +2 to −2 were calculated, in a supercell of 54 atoms whose images lie 9.7 Å apart. There, at one mean-value k-point, away from Γ, VASP relaxed 18 defect structures with PBEsol, and then, with r²SCAN+rVV10, the best at each charge that the defect held. A relaxation stops, often at its first step in the second functional, once it is predicted to gain under 4 meV more in the first or 8 meV in the second, and that gain is counted. One that runs out of steps may have up to 50 meV left. The size correction (after Kumagai and Oba) uses a static permittivity of 6.4 to 15.8 by axis.", "Only the nearest neighbours are listed, so longer bonds may be left out."], "caution": "Some of these results are doubtful; see the notes after them.", "structure": {"cell": {"a": 3.238, "c": 12.733}, "sites": [["Mo", "2b", "1/3", "2/3", 0], ["Se", "2b", "1/3", "2/3", 0.367], ["S", "2b", "1/3", "2/3", 0.6195]], "relaxed_in": "r²SCAN+rVV10", "starting_structure": "a calculated one from the Open Quantum Materials Database"}, "values": {"host_band_gap_eV": 1.34, "stable_charges": [1, 0, -1], "transition_levels": [{"charges": "+1/0", "above_valence_band_eV": 0.01, "below_conduction_band_eV": 1.33}, {"charges": "0/-1", "above_valence_band_eV": 0.71, "below_conduction_band_eV": 0.62}]}, "ground_state": {"method": "r²SCAN+rVV10", "program": "our DFT code", "energy_above_hull_meV_per_atom": 6, "magnetic_order": "none"}, "notes_on_the_results": {"notes": ["VASP then ran DD-RSH-CAM on five of the defect's structures and on the perfect cell, with the atoms held. Those are the states that were stable in r²SCAN or might become so, and the hybrid hasn't tested any other charge. The valence-band top is the perfect cell's highest level, moved by r²SCAN's step from its k-point to the true top, and the gap of 1.3 eV is DD-RSH-CAM's by our DFT code. DD-RSH-CAM's share of exact exchange falls from 100% at short range to 8% at long range, which is the inverse of the crystal's electronic permittivity, and is half way between at 0.4 Å. Where a band edge is made of d levels whose shell isn't full, DD-RSH-CAM's gap can be far too wide: by 1 to 3 eV in the monoxides from MnO to NiO (Liu et al., 2020, J. Phys.: Condens. Matter 32, 015502). In our tests it is 0.7 eV too wide in TiO₂, whose shell is empty, and in LiCoO₂, whose cobalt has no moment, it is 6.5 eV where HSE06 gives 4.2.", "As the Fermi level rises through the gap, the defect's charge goes from +1 to 0, then −1. (+1/0) lies 0.01 eV above the valence-band top and 1.33 eV below the conduction-band bottom. (0/−1) lies 0.71 eV above the valence-band top and 0.62 eV below the conduction-band bottom.", "Counting from the valence-band top, the study from r²SCAN+rVV10's energies, in HSE06's gap of 1.4 eV, has (0/−1) at 0.71 eV; (−1/−2) at 1.27 eV. That puts (0/−1) 0.65 eV and (−1/−2) 0.09 eV below HSE06's conduction-band bottom.", "At a charge of +1, with one unpaired electron and 45% of the atoms' spin on one Mo and one Se, it has 3 S at 2.37 to 2.86 Å, 2 Se at 2.52 Å and 2 Mo at 2.71 Å, where Mo had 3 S at 2.41 Å and 3 Se at 2.52 Å (of which 1 Se is now 3.30 Å away), and lies 0.7 Å off the site. At a charge of 0, it has 2 S at 2.40 Å, 2 Se at 2.52 Å and 2 Mo at 2.74 Å, where Mo had 3 S at 2.41 Å and 3 Se at 2.52 Å (of which 1 Se is now 3.15 Å away and 1 S is now 2.96 Å away), and lies 0.7 Å off the site. At a charge of −1, with one unpaired electron and 64% of the atoms' spin on two Mo, it has 2 S at 2.39 Å, 2 Se at 2.52 Å and 2 Mo at 2.73 Å, where Mo had 3 S at 2.41 Å and 3 Se at 2.52 Å (of which 1 Se is now 3.18 Å away and 1 S is now 2.98 Å away), and lies 0.7 Å off the site.", "The level (+1/0) lies so near the valence-band top that the charge +1 may not be stable.", "The remaining notes are on the crystal's structure and ground state.", "At its size, the gap in r²SCAN+rVV10 is typically 20 to 40% too narrow, by our tests, and can be under half the real one."]}, "run_times": {"this_property": ["Our DFT code, r²SCAN DFPT permittivity and Born charges with their ground state (6 atoms, 243 k-points, further k-points of its own for the field's response): 13 s on 4 vCPUs (AMD EPYC).", "Our DFT code, RPA@r²SCAN dielectric matrix at one q-point with its ground state (6 atoms, 9 k-points, 1,038 empty bands, 150 eV screening cutoff): 28 s on 16 vCPUs (AMD EPYC).", "Our DFT code, DD-RSH-CAM single point, 2 runs (6 atoms, 243 k-points): 35 s each on 16 vCPUs (AMD EPYC).", "Our DFT code, DD-RSH-CAM's screened stand-in single point with band energies (6 atoms, 243 k-points, bands at 1 k-point): 48 s on 16 vCPUs (AMD EPYC).", "Our DFT code, r²SCAN single point, 2 runs (6 atoms): 5 s (98 k-points) and 7 s (432 k-points) on 4 vCPUs (AMD EPYC).", "Our DFT code, r²SCAN single point with band energies, 4 runs (6 atoms): from 6 s (243 k-points, bands at 4 k-points) to 13 s (300 k-points, bands at 124 k-points) on 4 vCPUs (AMD EPYC), summing to 35 s.", "Our DFT code, HSE06 single point with band energies (6 atoms, 243 k-points, bands at 1 k-point): 30 s on 16 vCPUs (AMD EPYC).", "Our DFT code, HSE06 single point (6 atoms, 243 k-points): 23 s on 16 vCPUs (AMD EPYC).", "Our DFT code, r²SCAN DFPT Γ-point phonons, permittivity and Born charges with their ground state (6 atoms, 243 k-points, further k-points of its own for the field's response): 23 s on 16 vCPUs (AMD EPYC).", "pydefect, finite-size charge corrections, 20 runs: 2 to 3 s each on 4 vCPUs, summing to 54 s.", "Its runs, timed or not, include those on the perfect crystal, and the semilocal search for the defect's structures."]}}